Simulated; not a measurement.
{"formula": "In2O3", "space_group": "Ia-3", "property": "point defect", "of": {"defect": "H on O's site"}, "method": {"name": "DD-RSH-CAM supercell at one k-point, with the atoms relaxed from where r²SCAN left them after a search in PBEsol, and corrected for its size, with r²SCAN's changes of energy in a larger supercell of 160 atoms", "program": "VASP 6.6.1, with our DFT code for the band gap and the permittivities, and pydefect 0.10.1 for the correction", "known_error": "This sort of defect wasn't checked systematically, but donors' levels deeper than 0.1 eV were 0.4 eV from measured ones on average, and anion vacancies' 0.2 eV; those tests had no larger supercell and no relaxation in the hybrid. This method failed a later check on impurities of many sorts, though it would have passed without the cases in Ge. It missed 6 of 24 measured levels, and we allowed at most a fifth. With each missed one put at a band edge, it was off by 19% of the gap on average, and a guess of mid-gap by 28%. That leaves out 82 more, which it hadn't settled or hadn't been run for. Of the 17 in hosts other than Ge it missed 3, and was off by 14%, against that guess's 25%."}, "notes": ["Charges from +1 to −1 were calculated, in a supercell of 80 atoms whose images lie 10.2 Å apart. There, at one mean-value k-point, away from Γ, VASP relaxed twelve defect structures with PBEsol, and then, with r²SCAN, the best at each charge that the defect held. A relaxation stops, often at its first step in the second functional, once it is predicted to gain under 4 meV more in the first or 8 meV in the second, and that gain is counted. One that runs out of steps may have up to 50 meV left. The size correction (after Kumagai and Oba) uses a static permittivity of 10.5.", "A DX centre isn't ruled out, since the search has missed that deep state of charge −1 in other such donors. Only the nearest neighbours are listed, so longer bonds may be left out.", "The remaining notes are on the crystal's structure and ground state.", "The gap of an oxide of Zn, Cd, In or tetravalent Sn in r²SCAN is often half the real one."], "caution": "Some of these results are doubtful; see the notes after them.", "values": {"host_band_gap_eV": 3.7, "stable_charges": [1, 0], "further_charges_may_be_stable": true, "transition_levels": [{"charges": "+1/0", "above_valence_band_eV": 3.67, "below_conduction_band_eV": 0.03, "kind": "shallow donor"}]}, "structure": {"cell": {"a": 10.158}, "sites": [["In", "8a", 0, 0, 0], ["In", "24d", 0.2839, 0, 0.25], ["O", "48e", 0.0954, 0.1402, 0.6321]], "relaxed_in": "r²SCAN", "starting_structure": "a measured one from the Crystallography Open Database"}, "ground_state": {"method": "r²SCAN", "program": "our DFT code", "energy_above_hull_meV_per_atom": 0, "magnetic_order": "none"}, "notes_on_the_results": {"notes": ["VASP then relaxed the perfect cell and two of the defect's structures in DD-RSH-CAM, on the same lattice. The perfect cell's atoms moved by up to 0.02 Å, which gained 0.05 eV, and the defect's structures were given the same moves beforehand. The valence-band top is the perfect cell's highest level, moved by r²SCAN's step from its k-point to the true top. The gap of 3.70 eV is DD-RSH-CAM's by our DFT code on r²SCAN's structure, plus the 0.01 eV by which relaxing widened it at the cell's k-point. DD-RSH-CAM's share of exact exchange falls from 100% at short range to 23% at long range, which is the inverse of the crystal's electronic permittivity, and is half way between at 0.3 Å.", "With r²SCAN, VASP also relaxed the states that are stable or nearly so in a larger supercell, of 160 atoms whose images lie 14.4 Å apart, and corrected them likewise. That changed their energies by +0.01 eV at +1. DD-RSH-CAM wasn't run in that cell, and its energies at those charges are given the same changes.", "As the Fermi level rises through the gap, the defect's charge goes from +1 to 0. (+1/0) is shallow: no deeper state of its electron was found, and a hydrogen-like model with a calculated band mass of 0.21 free-electron masses binds it by roughly 0.026 eV. No negative state was found to be stable in the gap.", "Counting from the valence-band top, the study from r²SCAN's energies, in HSE06's gap of 2.6 eV, has (+1/0) shallow, about 0.026 eV from the conduction-band bottom by a hydrogen-like model.", "At a charge of +1, it has 4 In at 2.11 to 2.49 Å, where O had 4 In at 2.14 to 2.21 Å.", "In DD-RSH-CAM some of the charge is in a band at a charge of 0, so that state is left out.", "The defect's own relaxation in DD-RSH-CAM gained 0.02 eV at +1.", "These further numbers aren't settled. A state at a charge of 0 isn't counted, since some of the charge is in a band. If it is counted, then by DD-RSH-CAM's own states, at +1 and 0, (+1/0) lies 0.47 eV inside the conduction band. The energy of so spread an electron depends on the cell. At its one k-point, the perfect crystal's lowest empty level lies 0.98 eV above the conduction-band bottom, and the electron gains up to 0.41 eV by exchange with itself.", "A shallow level's depth isn't the hybrid's own, since the model takes its mass and permittivity from the study in r²SCAN. In our tests on nine oxides of Zn, Cd or main-group metals, DD-RSH-CAM's gap was always wider than the measured one, by 0.7 eV on average. So this gap may be too wide, and levels may lie nearer one edge or both than is given."]}, "run_times": {"this_property": ["Our DFT code, r²SCAN DFPT permittivity and Born charges with their ground state (40 atoms, 3×3×3 k-mesh, 3×3×3 k-mesh for the density and further k-points of its own for the field's response): 66 s on 16 vCPUs (AMD EPYC).", "Our DFT code, RPA@r²SCAN dielectric matrix at one q-point with its ground state (40 atoms, 1 k-point, 2,186 empty bands, 100 eV screening cutoff): 75 s on 16 vCPUs (AMD EPYC).", "Our DFT code, DD-RSH-CAM single point (40 atoms, 3×3×3 k-mesh): 2.2 min on 16 vCPUs (AMD EPYC).", "Our DFT code, DD-RSH-CAM's screened stand-in single point with band energies (40 atoms, 3×3×3 k-mesh, bands at 4 k-points): 3.5 min on 32 vCPUs (AMD EPYC).", "Our DFT code, r²SCAN single point (40 atoms, 3×3×3 k-mesh): 7 s on 4 vCPUs (AMD EPYC).", "Our DFT code, HSE06 single point with band energies (40 atoms, 3×3×3 k-mesh, bands at 4 k-points): 1.7 min on 32 vCPUs (AMD EPYC).", "Our DFT code, r²SCAN single point with band energies (40 atoms, 32 k-points, bands at 4 k-points): 18 s on 4 vCPUs (AMD EPYC).", "Our DFT code, r²SCAN DFPT Γ-point phonons, permittivity and Born charges with their ground state (40 atoms, 3×3×3 k-mesh, 3×3×3 k-mesh for the density and further k-points of its own for the field's response): 2.6 min on 16 vCPUs (AMD EPYC).", "pydefect, finite-size charge corrections, 13 runs: 2 to 3 s each on 4 vCPUs (Intel Xeon), summing to 27 s.", "Its runs, timed or not, include those on the perfect crystal, and the semilocal search for the defect's structures."]}}